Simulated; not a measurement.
{"formula": "La3SbO7", "space_group": "P-1", "property": "refractive index and optical absorption", "method": {"name": "r²SCAN by independent particles, moved to HSE06's gap, without excitons, local fields, phonons or spin–orbit coupling", "program": "dft", "known_error": "In our tests on 54 crystals with direct gaps over 1.2 eV, it missed the refractive index measured below the gap by 3% on average, while Abbe numbers were about a quarter too high, and absorption near the edge was often only half the measured."}, "notes": ["If p, d or f levels of Sb form a band edge, spin–orbit coupling mixes them, which can brighten a weak or forbidden transition, though not one that parity forbids, and can shrink the spread between polarisations. r²SCAN misplaces the f levels of La, so the transitions from or to them are unreliable.", "The remaining notes are on the crystal's structure and ground state.", "The gap in r²SCAN is typically 20 to 30% too narrow, by our tests."], "values": {"refractive_index_at_long_wavelengths": 1.97, "electronic_permittivity": 3.88, "refractive_index_at_589_nm": 2.01, "refractive_index_at_589_nm_by_polarisation": {"at 26° from b": 2.0, "at 15° from a": 2.01, "at 16° from c": 2.01}, "birefringence_at_long_wavelengths": 0.01, "birefringence_at_589_nm": 0.011, "abbe_number": 39, "onset_of_direct_absorption_at_1_per_μm_eV": 5.12, "onset_above_band_gap_eV": 0.31, "onset_of_direct_absorption_at_10_per_μm_eV": 5.46, "direct_absorption_at_589_nm_per_μm": 0, "efficiency_of_an_ideal_solar_cell_0.5_μm_thick_by_direct_absorption_percent": 0.0}, "structure": {"cell": {"a": 6.716, "b": 6.735, "c": 7.866, "alpha": 73.1, "beta": 89.93, "gamma": 82.54}, "sites": [["La", "2i", 0.2527, 0.484, 0.3815], ["La", "2i", 0.2583, 0.4741, 0.8801], ["La", "2i", 0.4622, 0.9958, 0.2522], ["Sb", "1a", 0, 0, 0], ["Sb", "1b", 0, 0, 0.5], ["O", "2i", 0.0738, 0.6861, 0.602], ["O", "2i", 0.0756, 0.6904, 0.0525], ["O", "2i", 0.0799, 0.9506, 0.263], ["O", "2i", 0.2775, 0.0616, 0.5136], ["O", "2i", 0.2793, 0.0614, 0.9566], ["O", "2i", 0.4346, 0.3594, 0.1646], ["O", "2i", 0.4469, 0.3659, 0.6551]], "relaxed_in": "r²SCAN", "starting_structure": "a guess, made by putting other elements into another crystal's structure, and relaxing or resizing it with learned potentials"}, "ground_state": {"method": "r²SCAN", "program": "dft", "energy_above_hull_meV_per_atom": 16, "magnetic_order": "none"}, "notes_on_the_results": {"notes": ["Every transition is moved up by 0.99 eV, which makes the least direct gap 4.88 eV, as in HSE06. The band gap in HSE06 is 4.80 eV, and without phonons nothing is absorbed between the two.", "The transition across r²SCAN's least direct gap, at Γ, is forbidden or nearly so: its Kane energy 2|p|²/m is under 0.01 eV. The first transition at that point whose mean Kane energy is 1 eV or more lies 0.45 eV higher.", "Some polarisation reaches 1 per μm at 5.05 eV, and at 5.18 eV all of them do, a spread of 0.13 eV. The first polarisation lies nearly perpendicular to the ac plane and the last at 45° from b, 37° apart.", "Up to 12 eV, the mean ε₂, smoothed by 0.1 eV, has a peak of 5.6 at 9.3 eV.", "The onsets share the error of HSE06's gap. In our tests on crystals other than halides to which it gave 4 to 6 eV, HSE06 missed 14 measured band gaps by 0.4 eV on average, nearly always too narrow, and 28 edges of absorption by as much, either way.", "The remaining notes are on the crystal's structure and ground state.", "The crystal lies 16 meV per atom above another structure of this formula, one from the Materials Project in space group Cmcm."]}, "run_times": {"this_property": ["HSE06 single point with band energies (22 atoms, 18 k-points, bands at 6 k-points): 23 s on 16 vCPUs (AMD EPYC).", "r²SCAN single point with independent-particle optics (22 atoms, 60 k-points, 30-point k-mesh for the optics, 233 bands, k·p interpolation between the k-points): 79 s on 16 vCPUs (AMD EPYC).", "r²SCAN single point with independent-particle optics (22 atoms, 60 k-points, 1 k-point for the optics, 112 empty bands): 21 s on 16 vCPUs (AMD EPYC).", "Together these used 33 vCPU-minutes."]}}